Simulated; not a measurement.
{"formula": "Ta2NbRh", "space_group": "P4_2/mmc", "property": "orbital make-up of the electronic states", "method": {"name": "r²SCAN, with Löwdin's projections of the states", "program": "our DFT code", "known_error": "In our tests on 61 crystals, our DFT code and VASP agreed within 0.05 eV on a centre and 1 point on a share nine times in ten, but another choice of orbitals often changes a share by 10 to 60% of itself, and typically moves a centre by 0.1 eV, or by 0.3 for an early metal's d and 0.7 for a metal's p."}, "notes": ["Our DFT code projects the states on free atoms' orbitals, made orthogonal by Löwdin's method, and our own script averages over energy, so counts and shares are approximate.", "A shell's centre is the mean energy of the middle 80% of its filled states, over all its element's atoms, and its marks are the means around their 10% and 90% points. Its count includes its share of the bonds, so a formally empty shell has one too.", "Energies are from the Fermi level, and states are counted down to −12 eV, or −17 for Ta 5d and Nb 4d. A shell may have gaps between its marks, so its centre is a mean and needn't be a level. Weight in a distant band can pull a mark far out, and the centre too.", "Densities of states are of both spins, and are converged to about 5%, except beside narrow peaks and in dips. Those at the Fermi level are averaged over about 0.1 eV, so beside a steep edge they take in its tail.", "The rest of the states lies in shells that aren't named, such as most elements' outer s, or in no orbital, as between the atoms. Most metals' empty p shells aren't projected on, so their neighbours' counts and shares take in part of that weight.", "These states are calculated without spin–orbit coupling, which would split Ta 5d."], "values": {"filled_shells": {"Ta 5d": {"electrons_per_atom": 3.9, "centre_eV": -2.4, "lower_mark_eV": -4.6, "upper_mark_eV": -0.7}, "Nb 4d": {"electrons_per_atom": 4.2, "centre_eV": -2.39, "lower_mark_eV": -4.6, "upper_mark_eV": -0.7}, "Rh 4d": {"electrons_per_atom": 8.1, "centre_eV": -3.36, "lower_mark_eV": -4.7, "upper_mark_eV": -1.5}}, "states_at_the_fermi_level_per_eV_per_atom": 0.44, "mean_states_per_eV_per_atom_in_ranges_from_the_fermi_level": {"−1.5 to 0 eV": 0.86, "−0.3 to 0 eV": 0.47, "0 to 0.3 eV": 0.62, "0 to 1.5 eV": 0.91}, "shares_at_the_fermi_level_percent": {"Ta 5d": 45, "Nb 4d": 27, "Rh 4d": 18, "the rest": 10}, "states_at_the_fermi_level_per_eV_per_atom_of_its_element": {"Ta 5d": 0.39, "Nb 4d": 0.47, "Rh 4d": 0.32}}, "structure": {"cell": {"a": 5.161, "c": 5.103}, "sites": [["Ta", "4j", 0.2492, 0, 0], ["Nb", "2f", 0.5, 0.5, 0.25], ["Rh", "2c", 0, 0.5, 0]], "relaxed_in": "r²SCAN", "starting_structure": "a calculated one from the Open Quantum Materials Database"}, "ground_state": {"method": "r²SCAN", "program": "our DFT code", "energy_above_hull_meV_per_atom": 0, "magnetic_order": "none"}, "notes_on_the_results": {"notes": ["Within 1.5 eV of the Fermi level the density of states, per eV and atom and averaged over about 0.1 eV, is highest (1.57) at +0.45 eV. It stays above half of that from +0.23 to +1.23 eV. Within 1.5 eV of the Fermi level it is lowest (0.43) at −0.05 eV."]}, "run_times": {"this_property": ["Our DFT code, r²SCAN single point with density of states (8 atoms, 7×7×7 k-mesh, 13×13×13 k-mesh for the density of states): 11 s on 16 vCPUs (AMD EPYC)."]}}